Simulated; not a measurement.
{"formula": "La2Bi2O7", "space_group": "P2_1", "property": "band gap under pressure", "method": {"name": "r²SCAN, from cells of slightly less and more volume with the shape and atoms relaxed, at 0 K", "program": "dft", "known_error": "In our tests of r²SCAN on nine mostly stiff crystals without moments, the gap's dE/d ln V was on average 1.0 eV from the measured one and its dE/dP 7 meV per GPa, though a soft crystal's error per GPa can be many times that."}, "notes": ["The slopes leave out spin–orbit coupling, which can change them."], "caution": "The crystal's structure or ground state is in some doubt; see the notes after the results.", "values": {"gap_slope_with_pressure_meV_per_GPa": -12.5, "gap_slope_with_log_volume_eV": 1.31, "least_direct_gap_slope_with_log_volume_eV": 1.31, "hydrostatic_bulk_modulus_GPa": 105}, "structure": {"cell": {"a": 8.187, "b": 6.012, "c": 14.307, "beta": 101.31}, "sites": [["La", "2a", 0.1388, 0, 0.0655], ["La", "2a", 0.2667, 0.4458, 0.4364], ["La", "2a", 0.2747, 0.9421, 0.6108], ["La", "2a", 0.3407, 0.4552, 0.8885], ["Bi", "2a", 0.0221, 0.4385, 0.6202], ["Bi", "2a", 0.0663, 0.9346, 0.8162], ["Bi", "2a", 0.4275, 0.4578, 0.1753], ["Bi", "2a", 0.4496, 0.9638, 0.344], ["O", "2a", 0.012, 0.5497, 0.3201], ["O", "2a", 0.0672, 0.213, 0.9081], ["O", "2a", 0.0752, 0.6886, 0.5176], ["O", "2a", 0.1075, 0.6277, 0.7564], ["O", "2a", 0.1393, 0.7339, 0.9403], ["O", "2a", 0.1817, 0.3301, 0.1694], ["O", "2a", 0.2281, 0.0545, 0.4305], ["O", "2a", 0.3064, 0.3314, 0.6025], ["O", "2a", 0.3126, 0.0778, 0.8085], ["O", "2a", 0.3797, 0.7828, 0.13], ["O", "2a", 0.4153, 0.2758, 0.0491], ["O", "2a", 0.4277, 0.5491, 0.3165], ["O", "2a", 0.4445, 0.676, 0.757], ["O", "2a", 0.4546, 0.7054, 0.5422]], "relaxed_in": "r²SCAN", "starting_structure": "a calculated one from the Alexandria database"}, "ground_state": {"method": "r²SCAN", "program": "dft", "energy_above_hull_meV_per_atom": 61, "band_gap_eV": 0.85, "band_gap_with_spin_orbit_eV": 0.88, "magnetic_order": "none"}, "notes_on_the_results": {"notes": ["With 2% less and more volume (steps of 0.02 in ln V), and the shape and atoms relaxed, the pressure changes by +2.17 and −2.01 GPa, which is a bulk modulus of 105 GPa. Each 1% of volume changes a by 0.41%, b by 0.28% and c by 0.28%, and the angles too.", "The r²SCAN gap changes by −26 meV when squeezed and by +27 meV when stretched, so dE/d ln V is 1.31 eV and dE/dP is −12.5 meV per GPa.", "The gap stays direct, so the least direct gap has nearly the same slope.", "The remaining notes are on the crystal's structure and ground state.", "The ground state's band edges weren't searched for again with spin–orbit coupling, so its gap with that may be too wide.", "At its size, the gap in r²SCAN is typically 20 to 40% too narrow, by our tests, and can be under half the real one."]}, "run_times": {"this_property": ["r²SCAN relaxation in a fixed cell, 9 runs (44 atoms, 60 k-points): from 1.8 min (5 steps) to 6.5 min (9 steps) on 16 vCPUs (Intel Xeon), summing to 32 min.", "r²SCAN single point with band energies, 3 runs (44 atoms, 36 k-points, bands at 26 k-points): 45 to 61 s each on 16 vCPUs (Intel Xeon), summing to 2.5 min.", "Together these used 9.1 vCPU-hours."]}}